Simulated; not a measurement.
{"formula": "CsCr(PO4)2", "space_group": "C2/m", "property": "electric field gradients and quadrupole couplings", "method": {"name": "r²SCAN+U (U = 1 eV on Cr)", "program": "dft", "known_error": "In our tests on 74 crystals, none a known magnet or with a U, 83 quadrupole couplings lay typically 10% from the measured ones, but small ones can be far off, and in four salts with nearly degenerate d orbitals Fe's Mössbauer splittings were mostly 1.6 to 3 times too large."}, "notes": ["The gradients are for atoms at rest. Vzz is the tensor's principal value of largest size. A coupling is the size of eQVzz/h, for the isotope's tabulated quadrupole moment Q (Stone, IAEA, INDC(NDS)-0833, 2021). A site's number counts its element's sites in the structure's order.", "The gradients are those of the magnetic state, whose order, uneven filling of the orbitals or slight distortion can give a site a gradient or an asymmetry that the structure's symmetry forbids. Where it makes a site's atoms differ, the largest is given. An NQR line leaves out the hyperfine field of that order, which would split it.", "The remaining notes are on the crystal's structure and ground state.", "r²SCAN+U can choose the wrong magnetic order, or give one to a crystal that really has none."], "caution": "Some of these results are doubtful; see the notes after them.", "structure": {"cell": {"a": 8.085, "b": 5.123, "c": 8.772, "beta": 95.56}, "sites": [["Cs", "2a", 0, 0, 0], ["Cr", "2c", 0, 0, 0.5], ["P", "4i", 0.3714, 0, 0.6748], ["O", "4i", 0.2288, 0, 0.5432], ["O", "4i", 0.3197, 0, 0.8333], ["O", "8j", 0.0183, 0.2578, 0.3498]], "relaxed_in": "r²SCAN+U (U = 1 eV on Cr)", "starting_structure": "a calculated one from the Alexandria database"}, "values": {"sites": {"Cs": {"Vzz_1e21_V_per_m2": -4.36, "asymmetry": 0.79, "isotope": "133Cs", "quadrupole_coupling_size_MHz": 0.361, "highest_NQR_line_MHz": 0.072}, "Cr": {"Vzz_1e21_V_per_m2": -4.94, "asymmetry": 0.63, "isotope": "53Cr", "quadrupole_coupling_size_MHz": 17.9, "highest_NQR_line_MHz": 9.54}, "P": {"Vzz_1e21_V_per_m2": -4.1, "asymmetry": 0.17}, "O1": {"Vzz_1e21_V_per_m2": 9.06, "asymmetry": 0.43, "Vzz_axis": "at 12° to its shortest bond (to P)", "isotope": "17O", "quadrupole_coupling_size_MHz": 5.61, "highest_NQR_line_MHz": 1.63}, "O2": {"Vzz_1e21_V_per_m2": 6.11, "asymmetry": 0.63, "Vzz_axis": "towards a neighbouring P", "isotope": "17O", "quadrupole_coupling_size_MHz": 3.78, "highest_NQR_line_MHz": 1.06}, "O3": {"Vzz_1e21_V_per_m2": 8.55, "asymmetry": 0.24, "Vzz_axis": "at 14° to its shortest bond (to P)", "isotope": "17O", "quadrupole_coupling_size_MHz": 5.29, "highest_NQR_line_MHz": 1.57}}}, "ground_state": {"method": "r²SCAN+U", "program": "dft", "energy_above_hull_meV_per_atom": 99, "magnetic_order": "ferromagnetic", "kind_of_order_is_decided_in_this_method": false}, "notes_on_the_results": {"notes": ["By Löwdin's projections, O1's p orbital along the axis of Vzz holds 1.53 electrons, and the two across it 1.72 each on average; O2's p orbital along the axis of Vzz holds 1.56 electrons, and the two across it 1.71 each on average; O3's p orbital along the axis of Vzz holds 1.53 electrons, and the two across it 1.72 each on average. These counts move charge from anions to cations, so they compare only between sites with like neighbours, and to about 0.03 electron. In our tests an imbalance of under 0.2 electron followed the gradient poorly.", "At Cs, Cr and P, a coarser mesh of k-points may change the gradient by up to a quarter, or by 0.04 × 10²¹ V/m² where it is small.", "The remaining notes are on the crystal's structure and ground state.", "The magnetic order is undecided, since the lowest states are too close to rank with confidence.", "The electrons with a U may settle in several states, and this is the lowest that a search found in this cell.", "The crystal comes out as a metal with its U, which suits insulators: a U favours moments, and an order of charges or orbitals that would open a gap can be missed."]}, "run_times": {"this_property": ["r²SCAN+U single point with electric field gradients, 2 runs (12 atoms, spin-polarised): 37 s (480 k-points) and 62 s (1,014 k-points) on 16 vCPUs (AMD EPYC).", "r²SCAN+U single point (12 atoms, 480 k-points, spin-polarised): 42 s on 16 vCPUs (AMD EPYC).", "Together these used 38 vCPU-minutes."]}}